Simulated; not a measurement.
{"formula": "La2Rh2Cd", "space_group": "P4/mbm", "property": "plasma frequency and Fermi velocity", "method": {"name": "r²SCAN", "program": "The DFT code and BoltzTraP2 26.3.1", "known_error": "In our tests on 28 metals, its plasma frequencies missed the measured ones by 13% in the median and were mostly too high, most of all in the magnets Fe and FeSn, at 1.7 and 2.6 times the measured."}, "notes": ["BoltzTraP2 interpolated the bands from 588 irreducible k-points. The sums over the Fermi surface are at 300 K, without spin–orbit coupling. The plasma frequency is Drude's, unscreened. All electrons are taken to have one mean free path λ, which isn't calculated. Correlations that make electrons heavier are left out."], "values": {"plasma_frequency_eV": 2.66, "rms_fermi_velocity_1e5_m_per_s": 3.07, "resistivity_times_mean_free_path_1e-16_ohm_m2": 23.8, "lowest_plasma_frequency_eV": 2.42, "highest_plasma_frequency_eV": 3.08, "resistivity_times_mean_free_path_along_best_axis_1e-16_ohm_m2": 18.2, "resistivity_times_mean_free_path_along_worst_axis_1e-16_ohm_m2": 28.2}, "structure": {"cell": {"a": 7.728, "c": 3.903}, "sites": [["La", "4g", 0.1671, 0.6671, 0], ["Rh", "4h", 0.3615, 0.8615, 0.5], ["Cd", "2b", 0, 0, 0.5]], "relaxed_in": "r²SCAN", "starting_structure": "a calculated one from the Materials Project"}, "ground_state": {"method": "r²SCAN", "program": "dft", "energy_above_hull_meV_per_atom": 51, "magnetic_order": "none"}, "notes_on_the_results": {"notes": ["The plasma frequency is 2.42 eV in the ab plane and 3.08 along c, with a root mean square of 2.66. On their own k-mesh, these sums have 0.67 states per eV and atom at the Fermi level.", "The resistivity times λ is 28.2 × 10⁻¹⁶ Ω m² in the ab plane and 18.2 along c, with a harmonic mean of 23.8."]}, "run_times": {"this_property": ["r²SCAN single point with band energies (10 atoms, 180 k-points, bands at 42 k-points): 23 s on 4 vCPUs (AMD EPYC).", "r²SCAN single point with band energies, 6 runs (10 atoms, 180 k-points): from 15 s (bands at 100 k-points) to 24 s (bands at 588 k-points) on 16 vCPUs, summing to 2.0 min.", "BoltzTraP2, band interpolation and Boltzmann transport, 4 runs (10 atoms, 6 bands): from 3 s (237 irreducible k-points) to 7 s (588 irreducible k-points) on 4 vCPUs (AMD EPYC), summing to 18 s.", "Together these used 35 vCPU-minutes."]}}